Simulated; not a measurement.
{"material": "amorphous Hf₀.₈Mg₀.₂O₁.₁N₀.₄₇ on GaN", "family": "amorphous insulators on GaN and silicon carbide", "design": {"channel": "GaN", "host": "Hf", "guest": "Mg", "share": 0.2, "nitrogen": 0.3}, "what": "one periodic stack of amorphous Hf₀.₈Mg₀.₂O₁.₁N₀.₄₇ and GaN(0001), with two interfaces", "formula": "Ga120Hf36Mg9H18N144O54", "method": "Quenched from the melt with the learned potential PET-MAD, and partly relaxed in r²SCAN with the channel's inner planes held. The barriers use this stack's line-up, HSE06 edges for the channel, and dielectric-dependent PBE0 edges for the vibrating glass. The channel is two mirrored halves, whose backs are capped with hydrogen and face each other across a gap.", "check_against_measurements": {"summary": "Barriers for holes were compared with 18 photoemission values from three groups, mostly of simple oxides on GaN. A change of insulator within one group's values was 0.63 eV off, against 1.03 eV for predicting no change, but among the metal oxides alone it was hardly better than predicting no change. Barriers for electrons failed the same check (1.6 eV off, no better than no change), and oxynitrides, the interface's own dipole and the other properties are unchecked.", "properties": {"barrier for holes": {"bar": "missed, with an error in a change of 0.63 eV, where 0.5 was allowed and predicting no change gives 1.03", "least_change_taken_as_resolved": "0.65 eV"}}, "failed": {"barrier for electrons": "an error in a change of 1.63 eV, against a bar of 0.50 and 1.60 for predicting no change"}}, "known_limit": "Against 12 measured cases on GaN and SiC, ten of this method's conduction edges were within about 0.8 eV, as often high as low. MgO's was about 3 eV too low, and that of an oxide of Al and Ti 1.5 eV too high. So a change in the barrier for electrons between insulators was no better than predicting none.", "caveats": ["By our own rule, a cell is partly crystallised if its cations' strongest Bragg peak is over half a perfect crystal's. Glassy ones have 0.15 to 0.4 of it, and some lie between.", "The hybrid's gaps of these glasses can miss those of real films by about 2 eV either way. Silica's is 9.9 eV against a measured 8.9 (Afanas'ev and Stesmans, 2000), and MgO's barriers on GaN are 2.3 eV for holes and 0.1 for electrons, against a measured 1.2 and 2.8 (Supardan and colleagues, 2019)."], "against_photoemission": "This very pair wasn't compared. In the check's HfO₂ on GaN, the barrier for holes is 0.31 eV above the median of 2 series of measurements (whose values span 1.3 eV). Nitrogen moves the valence edge, and this design may miss by another amount.", "quench_ps": 13.8, "partly_crystallised": false, "strongest_bragg_peak_of_the_cations": 0.26, "barriers_ev": {"electrons": 1.47, "holes": -0.14}, "r2scan_gap_at_one_k_point_ev": 1.845, "largest_force_left_ev_angstrom": 0.137, "structure_from_learned_potential": {"lattice_angstrom": [[9.567, 5.524, 0.0], [-9.567, 5.524, 0.0], [0.0, 0.0, 46.986]], "sites_fractional": [["Ga", 0.0012, 0.5024, 0.5972], ["Ga", 0.1695, 0.8356, 0.5962], ["Ga", 0.0015, 0.9997, 0.599], ["Ga", 0.1655, 0.3323, 0.5994], ["Ga", 0.3392, 0.6698, 0.596], ["Ga", 0.3314, 0.1675, 0.5964], ["Ga", 0.5032, 0.5046, 0.5972], ["Ga", 0.6711, 0.8358, 0.5951], ["Ga", 0.5024, 0.0044, 0.5974], ["Ga", 0.6671, 0.3355, 0.5977], ["Ga", 0.8317, 0.6645, 0.5929], ["Ga", 0.8322, 0.1669, 0.5969], ["N", 0.1689, 0.6666, 0.584], ["N", 0.3356, 0.002, 0.583], ["N", 0.1641, 0.1667, 0.5834], ["N", 0.3326, 0.4994, 0.5841], ["N", 0.503, 0.8383, 0.5836], ["N", 0.5016, 0.3365, 0.5839], ["N", 0.6652, 0.666, 0.5816], ["N", 0.837, 0.0036, 0.5832], ["N", 0.6676, 0.1692, 0.5837], ["N", 0.8357, 0.4981, 0.5827], ["N", 0.0022, 0.8344, 0.5835], ["N", 0.001, 0.3359, 0.5848], ["Ga", 0.1667, 0.6664, 0.5418], ["Ga", 0.334, 0.0006, 0.5417], ["Ga", 0.1658, 0.1666, 0.5422], ["Ga", 0.3329, 0.499, 0.5422], ["Ga", 0.5005, 0.8345, 0.5417], ["Ga", 0.5004, 0.3339, 0.5421], ["Ga", 0.6654, 0.666, 0.5408], ["Ga", 0.8346, 0.0008, 0.5418], ["Ga", 0.6668, 0.1669, 0.542], ["Ga", 0.8336, 0.4987, 0.5413], ["Ga", 0.001, 0.8349, 0.5417], ["Ga", 0.0007, 0.3337, 0.5424], ["N", 0.0, 0.5, 0.5282], ["N", 0.1667, 0.8333, 0.5282], ["N", 0.0, 0.0, 0.5282], ["N", 0.1667, 0.3333, 0.5282], ["N", 0.3333, 0.6667, 0.5282], ["N", 0.3333, 0.1667, 0.5282], ["N", 0.5, 0.5, 0.5282], ["N", 0.6667, 0.8333, 0.5282], ["N", 0.5, 0.0, 0.5282], ["N", 0.6667, 0.3333, 0.5282], ["N", 0.8333, 0.6667, 0.5282], ["N", 0.8333, 0.1667, 0.5282], ["Ga", 0.0, 0.5, 0.4866], ["Ga", 0.1667, 0.8333, 0.4866], ["Ga", 0.0, 0.0, 0.4866], ["Ga", 0.1667, 0.3333, 0.4866], ["Ga", 0.3333, 0.6667, 0.4866], ["Ga", 0.3333, 0.1667, 0.4866], ["Ga", 0.5, 0.5, 0.4866], ["Ga", 0.6667, 0.8333, 0.4866], ["Ga", 0.5, 0.0, 0.4866], ["Ga", 0.6667, 0.3333, 0.4866], ["Ga", 0.8333, 0.6667, 0.4866], ["Ga", 0.8333, 0.1667, 0.4866], ["N", 0.1667, 0.6667, 0.473], ["N", 0.3333, 1.0, 0.473], ["N", 0.1667, 0.1667, 0.473], ["N", 0.3333, 0.5, 0.473], ["N", 0.5, 0.8333, 0.473], ["N", 0.5, 0.3333, 0.473], ["N", 0.6667, 0.6667, 0.473], ["N", 0.8333, 1.0, 0.473], ["N", 0.6667, 0.1667, 0.473], ["N", 0.8333, 0.5, 0.473], ["N", 0.0, 0.8333, 0.473], ["N", 1.0, 0.3333, 0.473], ["Ga", 0.1667, 0.6667, 0.4313], ["Ga", 0.3333, 1.0, 0.4313], ["Ga", 0.1667, 0.1667, 0.4313], ["Ga", 0.3333, 0.5, 0.4313], ["Ga", 0.5, 0.8333, 0.4313], ["Ga", 0.5, 0.3333, 0.4313], ["Ga", 0.6667, 0.6667, 0.4313], ["Ga", 0.8333, 1.0, 0.4313], ["Ga", 0.6667, 0.1667, 0.4313], ["Ga", 0.8333, 0.5, 0.4313], ["Ga", 0.0, 0.8333, 0.4313], ["Ga", 1.0, 0.3333, 0.4313], ["N", 0.0, 0.5, 0.4177], ["N", 0.1667, 0.8333, 0.4177], ["N", 0.0, 0.0, 0.4177], ["N", 0.1667, 0.3333, 0.4177], ["N", 0.3333, 0.6667, 0.4177], ["N", 0.3333, 0.1667, 0.4177], ["N", 0.5, 0.5, 0.4177], ["N", 0.6667, 0.8333, 0.4177], ["N", 0.5, 0.0, 0.4177], ["N", 0.6667, 0.3333, 0.4177], ["N", 0.8333, 0.6667, 0.4177], ["N", 0.8333, 0.1667, 0.4177], ["Ga", 0.0, 0.5, 0.376], ["Ga", 0.1667, 0.8333, 0.376], ["Ga", 0.0, 0.0, 0.376], ["Ga", 0.1667, 0.3333, 0.376], ["Ga", 0.3333, 0.6667, 0.376], ["Ga", 0.3333, 0.1667, 0.376], ["Ga", 0.5, 0.5, 0.376], ["Ga", 0.6667, 0.8333, 0.376], ["Ga", 0.5, 0.0, 0.376], ["Ga", 0.6667, 0.3333, 0.376], ["Ga", 0.8333, 0.6667, 0.376], ["Ga", 0.8333, 0.1667, 0.376], ["N", 0.1667, 0.6667, 0.3624], ["N", 0.3333, 1.0, 0.3624], ["N", 0.1667, 0.1667, 0.3624], ["N", 0.3333, 0.5, 0.3624], ["N", 0.5, 0.8333, 0.3624], ["N", 0.5, 0.3333, 0.3624], ["N", 0.6667, 0.6667, 0.3624], ["N", 0.8333, 1.0, 0.3624], ["N", 0.6667, 0.1667, 0.3624], ["N", 0.8333, 0.5, 0.3624], ["N", 0.0, 0.8333, 0.3624], ["N", 1.0, 0.3333, 0.3624], ["H", 0.3333, 1.0, 0.3407], ["H", 0.1667, 0.1667, 0.3407], ["H", 0.3333, 0.5, 0.3407], ["H", 0.5, 0.8333, 0.3407], ["H", 0.6667, 0.6667, 0.3407], ["H", 0.6667, 0.1667, 0.3407], ["H", 0.8333, 0.5, 0.3407], ["H", 0.0, 0.8333, 0.3407], ["H", 1.0, 0.3333, 0.3407], ["Ga", 0.0029, 0.5034, 0.0072], ["Ga", 0.1643, 0.8355, 0.9988], ["Ga", 0.0001, 0.0037, 0.0015], ["Ga", 0.1778, 0.3365, 0.9964], ["Ga", 0.3366, 0.669, 0.0002], ["Ga", 0.3342, 0.1681, 0.0072], ["Ga", 0.5024, 0.5092, 0.9988], ["Ga", 0.6708, 0.8415, 0.0012], ["Ga", 0.4992, 0.9991, 0.9994], ["Ga", 0.6662, 0.3352, 0.0006], ["Ga", 0.8346, 0.6728, 0.9961], ["Ga", 0.8291, 0.1711, 0.0014], ["N", 0.1682, 0.6713, 0.0143], ["N", 0.3328, 0.9999, 0.0141], ["N", 0.1676, 0.1695, 0.0142], ["N", 0.3337, 0.5014, 0.0134], ["N", 0.5019, 0.8364, 0.0143], ["N", 0.5005, 0.3391, 0.0132], ["N", 0.6719, 0.6722, 0.0135], ["N", 0.8369, 0.0086, 0.0148], ["N", 0.662, 0.1683, 0.0144], ["N", 0.8344, 0.5048, 0.0129], ["N", 0.9982, 0.8349, 0.0134], ["N", 0.0064, 0.3356, 0.0119], ["Ga", 0.1689, 0.6691, 0.0561], ["Ga", 0.3334, 0.9982, 0.056], ["Ga", 0.1652, 0.1671, 0.0561], ["Ga", 0.3335, 0.5, 0.0548], ["Ga", 0.5007, 0.8338, 0.0554], ["Ga", 0.5015, 0.3361, 0.0558], ["Ga", 0.668, 0.6677, 0.0548], ["Ga", 0.8333, 0.0003, 0.0558], ["Ga", 0.6654, 0.1661, 0.0555], ["Ga", 0.8322, 0.5017, 0.0556], ["Ga", 0.9992, 0.8326, 0.0548], ["Ga", 0.0015, 0.3319, 0.0554], ["N", 0.0, 0.5, 0.0689], ["N", 0.1667, 0.8333, 0.0689], ["N", 0.0, 0.0, 0.0689], ["N", 0.1667, 0.3333, 0.0689], ["N", 0.3333, 0.6667, 0.0689], ["N", 0.3333, 0.1667, 0.0689], ["N", 0.5, 0.5, 0.0689], ["N", 0.6667, 0.8333, 0.0689], ["N", 0.5, 0.0, 0.0689], ["N", 0.6667, 0.3333, 0.0689], ["N", 0.8333, 0.6667, 0.0689], ["N", 0.8333, 0.1667, 0.0689], ["Ga", 0.0, 0.5, 0.1105], ["Ga", 0.1667, 0.8333, 0.1105], ["Ga", 0.0, 0.0, 0.1105], ["Ga", 0.1667, 0.3333, 0.1105], ["Ga", 0.3333, 0.6667, 0.1105], ["Ga", 0.3333, 0.1667, 0.1105], ["Ga", 0.5, 0.5, 0.1105], ["Ga", 0.6667, 0.8333, 0.1105], ["Ga", 0.5, 0.0, 0.1105], ["Ga", 0.6667, 0.3333, 0.1105], ["Ga", 0.8333, 0.6667, 0.1105], ["Ga", 0.8333, 0.1667, 0.1105], ["N", 0.1667, 0.6667, 0.1242], ["N", 0.3333, 1.0, 0.1242], ["N", 0.1667, 0.1667, 0.1242], ["N", 0.3333, 0.5, 0.1242], ["N", 0.5, 0.8333, 0.1242], ["N", 0.5, 0.3333, 0.1242], ["N", 0.6667, 0.6667, 0.1242], ["N", 0.8333, 1.0, 0.1242], ["N", 0.6667, 0.1667, 0.1242], ["N", 0.8333, 0.5, 0.1242], ["N", 0.0, 0.8333, 0.1242], ["N", 1.0, 0.3333, 0.1242], ["Ga", 0.1667, 0.6667, 0.1658], ["Ga", 0.3333, 1.0, 0.1658], ["Ga", 0.1667, 0.1667, 0.1658], ["Ga", 0.3333, 0.5, 0.1658], ["Ga", 0.5, 0.8333, 0.1658], ["Ga", 0.5, 0.3333, 0.1658], ["Ga", 0.6667, 0.6667, 0.1658], ["Ga", 0.8333, 1.0, 0.1658], ["Ga", 0.6667, 0.1667, 0.1658], ["Ga", 0.8333, 0.5, 0.1658], ["Ga", 0.0, 0.8333, 0.1658], ["Ga", 1.0, 0.3333, 0.1658], ["N", 0.0, 0.5, 0.1794], ["N", 0.1667, 0.8333, 0.1794], ["N", 0.0, 0.0, 0.1794], ["N", 0.1667, 0.3333, 0.1794], ["N", 0.3333, 0.6667, 0.1794], ["N", 0.3333, 0.1667, 0.1794], ["N", 0.5, 0.5, 0.1794], ["N", 0.6667, 0.8333, 0.1794], ["N", 0.5, 0.0, 0.1794], ["N", 0.6667, 0.3333, 0.1794], ["N", 0.8333, 0.6667, 0.1794], ["N", 0.8333, 0.1667, 0.1794], ["Ga", 0.0, 0.5, 0.2211], ["Ga", 0.1667, 0.8333, 0.2211], ["Ga", 0.0, 0.0, 0.2211], ["Ga", 0.1667, 0.3333, 0.2211], ["Ga", 0.3333, 0.6667, 0.2211], ["Ga", 0.3333, 0.1667, 0.2211], ["Ga", 0.5, 0.5, 0.2211], ["Ga", 0.6667, 0.8333, 0.2211], ["Ga", 0.5, 0.0, 0.2211], ["Ga", 0.6667, 0.3333, 0.2211], ["Ga", 0.8333, 0.6667, 0.2211], ["Ga", 0.8333, 0.1667, 0.2211], ["N", 0.1667, 0.6667, 0.2347], ["N", 0.3333, 1.0, 0.2347], ["N", 0.1667, 0.1667, 0.2347], ["N", 0.3333, 0.5, 0.2347], ["N", 0.5, 0.8333, 0.2347], ["N", 0.5, 0.3333, 0.2347], ["N", 0.6667, 0.6667, 0.2347], ["N", 0.8333, 1.0, 0.2347], ["N", 0.6667, 0.1667, 0.2347], ["N", 0.8333, 0.5, 0.2347], ["N", 0.0, 0.8333, 0.2347], ["N", 1.0, 0.3333, 0.2347], ["H", 0.3333, 1.0, 0.2564], ["H", 0.1667, 0.1667, 0.2564], ["H", 0.3333, 0.5, 0.2564], ["H", 0.5, 0.8333, 0.2564], ["H", 0.6667, 0.6667, 0.2564], ["H", 0.6667, 0.1667, 0.2564], ["H", 0.8333, 0.5, 0.2564], ["H", 0.0, 0.8333, 0.2564], ["H", 1.0, 0.3333, 0.2564], ["O", 0.1644, 0.0503, 0.8461], ["O", 0.6898, 0.288, 0.9092], ["O", 0.3534, 0.6813, 0.6365], ["Hf", 0.2452, 0.7246, 0.7852], ["Hf", 0.5199, 0.5624, 0.8794], ["Hf", 0.0164, 0.864, 0.9376], ["N", 0.2615, 0.1122, 0.7517], ["N", 0.6767, 0.8035, 0.7478], ["Hf", 0.7122, 0.2366, 0.7243], ["O", 0.8942, 0.3693, 0.7469], ["N", 0.2165, 0.3165, 0.8217], ["O", 0.7691, 0.1018, 0.7457], ["Hf", 0.6083, 0.4302, 0.7743], ["Hf", 0.8745, 0.2935, 0.8922], ["N", 0.6803, 0.7738, 0.689], ["N", 0.5591, 0.2427, 0.7488], ["O", 0.7745, 0.3468, 0.6886], ["Hf", 0.4237, 0.073, 0.7775], ["Mg", 0.101, 0.8648, 0.8266], ["N", 0.8381, 0.677, 0.9545], ["O", 0.5546, 0.0813, 0.8057], ["O", 0.3829, 0.9464, 0.9033], ["O", 0.9298, 0.4941, 0.9118], ["N", 0.2345, 0.5848, 0.6953], ["Hf", 0.9783, 0.1488, 0.6564], ["O", 0.3187, 0.3448, 0.6977], ["O", 0.1971, 0.8121, 0.856], ["Hf", 0.8685, 0.0656, 0.939], ["Hf", 0.8265, 0.7983, 0.6564], ["Hf", 0.9346, 0.2219, 0.7689], ["O", 0.4864, 0.5075, 0.6379], ["O", 0.8287, 0.1661, 0.6372], ["O", 0.3946, 0.9107, 0.7515], ["Mg", 0.032, 0.1137, 0.8319], ["N", 0.5574, 0.7379, 0.9038], ["O", 0.8054, 0.1719, 0.9627], ["Hf", 0.6538, 0.7049, 0.9382], ["Hf", 0.8356, 0.5112, 0.6601], ["Hf", 0.1992, 0.6702, 0.6585], ["N", 0.1117, 0.7103, 0.7477], ["O", 0.6675, 0.3347, 0.9618], ["N", 0.7593, 0.2619, 0.8548], ["Hf", 0.2309, 0.2478, 0.7791], ["Mg", 0.1246, 0.9037, 0.7555], ["Hf", 0.316, 0.8217, 0.9399], ["N", 0.0683, 0.5618, 0.7993], ["N", 0.312, 0.3775, 0.8824], ["N", 0.5655, 0.4397, 0.8498], ["O", 0.6464, 0.538, 0.9088], ["Mg", 0.5563, 0.7696, 0.8287], ["N", 0.8785, 0.679, 0.6855], ["N", 0.1627, 0.8412, 0.9592], ["O", 0.6887, 0.3453, 0.6368], ["Hf", 0.7295, 0.908, 0.8824], ["Mg", 0.6792, 0.1798, 0.6581], ["O", 0.8751, 0.2503, 0.806], ["O", 0.4161, 0.1577, 0.868], ["Hf", 0.7064, 0.0865, 0.8301], ["N", 0.0107, 0.0935, 0.785], ["N", 0.1582, 0.3174, 0.6405], ["O", 0.3259, 0.635, 0.7491], ["O", 0.5085, 0.0308, 0.6376], ["Mg", 0.4116, 0.7968, 0.8811], ["Hf", 0.2221, 0.4483, 0.853], ["O", 0.2305, 0.9005, 0.7941], ["Hf", 0.9276, 0.5451, 0.7655], ["Hf", 0.2459, 0.9843, 0.8828], ["Hf", 0.2743, 0.7584, 0.7223], ["Hf", 0.3353, 0.3318, 0.6545], ["O", 0.2398, 0.6787, 0.9045], ["O", 0.3327, 0.6838, 0.9625], ["O", 0.6877, 0.731, 0.8543], ["O", 0.9113, 0.0783, 0.6958], ["O", 0.1305, 0.3296, 0.7517], ["O", 0.8468, 0.8895, 0.9147], ["Hf", 0.9054, 0.4301, 0.829], ["Hf", 0.7891, 0.7088, 0.7212], ["O", 0.5259, 0.5461, 0.9612], ["Mg", 0.6328, 0.1462, 0.9397], ["O", 0.1976, 0.8367, 0.6354], ["O", 0.9388, 0.8549, 0.7455], ["O", 0.6996, 0.8725, 0.9624], ["O", 0.0099, 0.5347, 0.6398], ["Hf", 0.7602, 0.4796, 0.932], ["N", 0.978, 0.9838, 0.6394], ["N", 0.7518, 0.5414, 0.745], ["O", 0.4816, 0.9928, 0.9604], ["O", 0.2675, 0.8449, 0.6857], ["O", 0.6157, 0.609, 0.7966], ["O", 0.6394, 0.0654, 0.6972], ["O", 0.179, 0.0716, 0.9142], ["O", 0.7155, 0.926, 0.8057], ["Hf", 0.3993, 0.2442, 0.7243], ["O", 0.8069, 0.6389, 0.6317], ["O", 0.5781, 0.9192, 0.8562], ["O", 0.0006, 0.0159, 0.9619], ["N", 0.0433, 0.4482, 0.8634], ["O", 0.675, 0.811, 0.6332], ["O", 0.4202, 0.7212, 0.7982], ["Hf", 0.7234, 0.9515, 0.7118], ["O", 0.2186, 0.3182, 0.9596], ["Hf", 0.747, 0.6058, 0.8308], ["Hf", 0.1967, 0.2619, 0.9195], ["Hf", 0.2671, 0.4611, 0.7236], ["Mg", 0.5186, 0.6888, 0.6558], ["O", 0.4199, 0.1497, 0.691], ["Hf", 0.3652, 0.27, 0.8424], ["Mg", 0.6109, 0.2936, 0.8722], ["O", 0.864, 0.0637, 0.8544], ["O", 0.909, 0.7959, 0.8097], ["O", 0.8996, 0.5931, 0.8521], ["O", 0.7297, 0.063, 0.9086], ["O", 0.4059, 0.2429, 0.7998], ["O", 0.055, 0.803, 0.9005], ["Hf", 0.0717, 0.6402, 0.8827], ["Hf", 0.345, 0.0184, 0.6571], ["N", 0.7733, 0.47, 0.8007], ["Hf", 0.507, 0.6561, 0.7682], ["Hf", 0.843, 0.8895, 0.7817], ["N", 0.4178, 0.4353, 0.7529], ["N", 0.3244, 0.1648, 0.6363], ["O", 0.3974, 0.6304, 0.854], ["N", 0.0066, 0.2299, 0.9131]]}, "structure_after_r2scan": {"lattice_angstrom": [[9.567, 5.524, 0.0], [-9.567, 5.524, 0.0], [0.0, 0.0, 46.986]], "sites_fractional": [["Ga", 0.9984, 0.4991, 0.5975], ["Ga", 0.1666, 0.8312, 0.5963], ["Ga", 0.9985, 0.9962, 0.5989], ["Ga", 0.1632, 0.3278, 0.5997], ["Ga", 0.3365, 0.6659, 0.5962], ["Ga", 0.3281, 0.1626, 0.5963], ["Ga", 0.4999, 0.4997, 0.5975], ["Ga", 0.6684, 0.832, 0.5957], ["Ga", 0.4999, 0.0007, 0.5973], ["Ga", 0.6642, 0.3319, 0.5976], ["Ga", 0.8282, 0.6608, 0.5937], ["Ga", 0.8297, 0.1635, 0.5969], ["N", 0.1665, 0.6627, 0.5838], ["N", 0.3331, 0.9975, 0.5828], ["N", 0.1613, 0.1631, 0.5831], ["N", 0.3303, 0.4959, 0.5841], ["N", 0.5007, 0.8347, 0.5837], ["N", 0.4989, 0.3327, 0.5838], ["N", 0.6622, 0.6622, 0.5818], ["N", 0.8336, 1.0, 0.5831], ["N", 0.6654, 0.166, 0.5836], ["N", 0.8335, 0.4956, 0.5828], ["N", 0.999, 0.8302, 0.5836], ["N", 0.9988, 0.3329, 0.5849], ["Ga", 0.1665, 0.666, 0.542], ["Ga", 0.3338, 0.0002, 0.5418], ["Ga", 0.1655, 0.1663, 0.5422], ["Ga", 0.3326, 0.4986, 0.5424], ["Ga", 0.5003, 0.8342, 0.542], ["Ga", 0.5001, 0.3337, 0.5423], ["Ga", 0.6652, 0.6657, 0.5411], ["Ga", 0.8341, 0.0004, 0.542], ["Ga", 0.6666, 0.1666, 0.5421], ["Ga", 0.8335, 0.4988, 0.5416], ["Ga", 0.0005, 0.8343, 0.542], ["Ga", 0.0006, 0.3334, 0.5427], ["N", 0.0, 0.5, 0.5282], ["N", 0.1667, 0.8333, 0.5282], ["N", 0.0, 0.0, 0.5282], ["N", 0.1667, 0.3333, 0.5282], ["N", 0.3333, 0.6667, 0.5282], ["N", 0.3333, 0.1667, 0.5282], ["N", 0.5, 0.5, 0.5282], ["N", 0.6667, 0.8333, 0.5282], ["N", 0.5, 0.0, 0.5282], ["N", 0.6667, 0.3333, 0.5282], ["N", 0.8333, 0.6667, 0.5282], ["N", 0.8333, 0.1667, 0.5282], ["Ga", 0.0, 0.5, 0.4866], ["Ga", 0.1667, 0.8333, 0.4866], ["Ga", 0.0, 0.0, 0.4866], ["Ga", 0.1667, 0.3333, 0.4866], ["Ga", 0.3333, 0.6667, 0.4866], ["Ga", 0.3333, 0.1667, 0.4866], ["Ga", 0.5, 0.5, 0.4866], ["Ga", 0.6667, 0.8333, 0.4866], ["Ga", 0.5, 0.0, 0.4866], ["Ga", 0.6667, 0.3333, 0.4866], ["Ga", 0.8333, 0.6667, 0.4866], ["Ga", 0.8333, 0.1667, 0.4866], ["N", 0.1667, 0.6667, 0.473], ["N", 0.3333, 1.0, 0.473], ["N", 0.1667, 0.1667, 0.473], ["N", 0.3333, 0.5, 0.473], ["N", 0.5, 0.8333, 0.473], ["N", 0.5, 0.3333, 0.473], ["N", 0.6667, 0.6667, 0.473], ["N", 0.8333, 1.0, 0.473], ["N", 0.6667, 0.1667, 0.473], ["N", 0.8333, 0.5, 0.473], ["N", 0.0, 0.8333, 0.473], ["N", 1.0, 0.3333, 0.473], ["Ga", 0.1667, 0.6667, 0.4313], ["Ga", 0.3333, 1.0, 0.4313], ["Ga", 0.1667, 0.1667, 0.4313], ["Ga", 0.3333, 0.5, 0.4313], ["Ga", 0.5, 0.8333, 0.4313], ["Ga", 0.5, 0.3333, 0.4313], ["Ga", 0.6667, 0.6667, 0.4313], ["Ga", 0.8333, 1.0, 0.4313], ["Ga", 0.6667, 0.1667, 0.4313], ["Ga", 0.8333, 0.5, 0.4313], ["Ga", 0.0, 0.8333, 0.4313], ["Ga", 1.0, 0.3333, 0.4313], ["N", 0.0, 0.5, 0.4177], ["N", 0.1667, 0.8333, 0.4177], ["N", 0.0, 0.0, 0.4177], ["N", 0.1667, 0.3333, 0.4177], ["N", 0.3333, 0.6667, 0.4177], ["N", 0.3333, 0.1667, 0.4177], ["N", 0.5, 0.5, 0.4177], ["N", 0.6667, 0.8333, 0.4177], ["N", 0.5, 0.0, 0.4177], ["N", 0.6667, 0.3333, 0.4177], ["N", 0.8333, 0.6667, 0.4177], ["N", 0.8333, 0.1667, 0.4177], ["Ga", 0.0, 0.5, 0.376], ["Ga", 0.1667, 0.8333, 0.376], ["Ga", 0.0, 0.0, 0.376], ["Ga", 0.1667, 0.3333, 0.376], ["Ga", 0.3333, 0.6667, 0.376], ["Ga", 0.3333, 0.1667, 0.376], ["Ga", 0.5, 0.5, 0.376], ["Ga", 0.6667, 0.8333, 0.376], ["Ga", 0.5, 0.0, 0.376], ["Ga", 0.6667, 0.3333, 0.376], ["Ga", 0.8333, 0.6667, 0.376], ["Ga", 0.8333, 0.1667, 0.376], ["N", 0.1667, 0.6667, 0.3624], ["N", 0.3333, 1.0, 0.3624], ["N", 0.1667, 0.1667, 0.3624], ["N", 0.3333, 0.5, 0.3624], ["N", 0.5, 0.8333, 0.3624], ["N", 0.5, 0.3333, 0.3624], ["N", 0.6667, 0.6667, 0.3624], ["N", 0.8333, 1.0, 0.3624], ["N", 0.6667, 0.1667, 0.3624], ["N", 0.8333, 0.5, 0.3624], ["N", 0.0, 0.8333, 0.3624], ["N", 1.0, 0.3333, 0.3624], ["H", 0.3333, 1.0, 0.3407], ["H", 0.1667, 0.1667, 0.3407], ["H", 0.3333, 0.5, 0.3407], ["H", 0.5, 0.8333, 0.3407], ["H", 0.6667, 0.6667, 0.3407], ["H", 0.6667, 0.1667, 0.3407], ["H", 0.8333, 0.5, 0.3407], ["H", 0.0, 0.8333, 0.3407], ["H", 1.0, 0.3333, 0.3407], ["Ga", 0.0038, 0.5028, 0.0064], ["Ga", 0.1649, 0.8345, 0.9983], ["Ga", 0.0, 0.0016, 0.0009], ["Ga", 0.1787, 0.335, 0.9962], ["Ga", 0.3371, 0.6675, 0.0001], ["Ga", 0.3337, 0.1677, 0.0061], ["Ga", 0.5024, 0.5073, 0.9987], ["Ga", 0.6706, 0.8392, 0.0008], ["Ga", 0.4995, 0.9977, 0.9991], ["Ga", 0.6661, 0.3328, 0.0002], ["Ga", 0.8344, 0.6701, 0.9957], ["Ga", 0.8296, 0.1688, 0.0006], ["N", 0.1691, 0.6703, 0.0143], ["N", 0.3335, 0.0002, 0.0138], ["N", 0.167, 0.1675, 0.0142], ["N", 0.3341, 0.5, 0.0135], ["N", 0.5026, 0.8354, 0.0142], ["N", 0.5008, 0.3374, 0.0132], ["N", 0.6722, 0.6709, 0.0135], ["N", 0.837, 0.0068, 0.0145], ["N", 0.6631, 0.1666, 0.0143], ["N", 0.8346, 0.5025, 0.0129], ["N", 0.9986, 0.8333, 0.0132], ["N", 0.0065, 0.3346, 0.0117], ["Ga", 0.1688, 0.669, 0.0557], ["Ga", 0.3335, 0.9986, 0.0555], ["Ga", 0.1652, 0.1668, 0.0557], ["Ga", 0.3335, 0.4999, 0.0546], ["Ga", 0.5009, 0.8338, 0.0551], ["Ga", 0.5012, 0.3357, 0.0554], ["Ga", 0.6682, 0.6677, 0.0545], ["Ga", 0.8333, 0.0002, 0.0554], ["Ga", 0.6655, 0.1659, 0.0552], ["Ga", 0.8323, 0.5016, 0.0552], ["Ga", 0.999, 0.8324, 0.0544], ["Ga", 0.0015, 0.3319, 0.0549], ["N", 0.0, 0.5, 0.0689], ["N", 0.1667, 0.8333, 0.0689], ["N", 0.0, 0.0, 0.0689], ["N", 0.1667, 0.3333, 0.0689], ["N", 0.3333, 0.6667, 0.0689], ["N", 0.3333, 0.1667, 0.0689], ["N", 0.5, 0.5, 0.0689], ["N", 0.6667, 0.8333, 0.0689], ["N", 0.5, 0.0, 0.0689], ["N", 0.6667, 0.3333, 0.0689], ["N", 0.8333, 0.6667, 0.0689], ["N", 0.8333, 0.1667, 0.0689], ["Ga", 0.0, 0.5, 0.1105], ["Ga", 0.1667, 0.8333, 0.1105], ["Ga", 0.0, 0.0, 0.1105], ["Ga", 0.1667, 0.3333, 0.1105], ["Ga", 0.3333, 0.6667, 0.1105], ["Ga", 0.3333, 0.1667, 0.1105], ["Ga", 0.5, 0.5, 0.1105], ["Ga", 0.6667, 0.8333, 0.1105], ["Ga", 0.5, 0.0, 0.1105], ["Ga", 0.6667, 0.3333, 0.1105], ["Ga", 0.8333, 0.6667, 0.1105], ["Ga", 0.8333, 0.1667, 0.1105], ["N", 0.1667, 0.6667, 0.1242], ["N", 0.3333, 1.0, 0.1242], ["N", 0.1667, 0.1667, 0.1242], ["N", 0.3333, 0.5, 0.1242], ["N", 0.5, 0.8333, 0.1242], ["N", 0.5, 0.3333, 0.1242], ["N", 0.6667, 0.6667, 0.1242], ["N", 0.8333, 1.0, 0.1242], ["N", 0.6667, 0.1667, 0.1242], ["N", 0.8333, 0.5, 0.1242], ["N", 0.0, 0.8333, 0.1242], ["N", 1.0, 0.3333, 0.1242], ["Ga", 0.1667, 0.6667, 0.1658], ["Ga", 0.3333, 1.0, 0.1658], ["Ga", 0.1667, 0.1667, 0.1658], ["Ga", 0.3333, 0.5, 0.1658], ["Ga", 0.5, 0.8333, 0.1658], ["Ga", 0.5, 0.3333, 0.1658], ["Ga", 0.6667, 0.6667, 0.1658], ["Ga", 0.8333, 1.0, 0.1658], ["Ga", 0.6667, 0.1667, 0.1658], ["Ga", 0.8333, 0.5, 0.1658], ["Ga", 0.0, 0.8333, 0.1658], ["Ga", 1.0, 0.3333, 0.1658], ["N", 0.0, 0.5, 0.1794], ["N", 0.1667, 0.8333, 0.1794], ["N", 0.0, 0.0, 0.1794], ["N", 0.1667, 0.3333, 0.1794], ["N", 0.3333, 0.6667, 0.1794], ["N", 0.3333, 0.1667, 0.1794], ["N", 0.5, 0.5, 0.1794], ["N", 0.6667, 0.8333, 0.1794], ["N", 0.5, 0.0, 0.1794], ["N", 0.6667, 0.3333, 0.1794], ["N", 0.8333, 0.6667, 0.1794], ["N", 0.8333, 0.1667, 0.1794], ["Ga", 0.0, 0.5, 0.2211], ["Ga", 0.1667, 0.8333, 0.2211], ["Ga", 0.0, 0.0, 0.2211], ["Ga", 0.1667, 0.3333, 0.2211], ["Ga", 0.3333, 0.6667, 0.2211], ["Ga", 0.3333, 0.1667, 0.2211], ["Ga", 0.5, 0.5, 0.2211], ["Ga", 0.6667, 0.8333, 0.2211], ["Ga", 0.5, 0.0, 0.2211], ["Ga", 0.6667, 0.3333, 0.2211], ["Ga", 0.8333, 0.6667, 0.2211], ["Ga", 0.8333, 0.1667, 0.2211], ["N", 0.1667, 0.6667, 0.2347], ["N", 0.3333, 1.0, 0.2347], ["N", 0.1667, 0.1667, 0.2347], ["N", 0.3333, 0.5, 0.2347], ["N", 0.5, 0.8333, 0.2347], ["N", 0.5, 0.3333, 0.2347], ["N", 0.6667, 0.6667, 0.2347], ["N", 0.8333, 1.0, 0.2347], ["N", 0.6667, 0.1667, 0.2347], ["N", 0.8333, 0.5, 0.2347], ["N", 0.0, 0.8333, 0.2347], ["N", 1.0, 0.3333, 0.2347], ["H", 0.3333, 1.0, 0.2564], ["H", 0.1667, 0.1667, 0.2564], ["H", 0.3333, 0.5, 0.2564], ["H", 0.5, 0.8333, 0.2564], ["H", 0.6667, 0.6667, 0.2564], ["H", 0.6667, 0.1667, 0.2564], ["H", 0.8333, 0.5, 0.2564], ["H", 0.0, 0.8333, 0.2564], ["H", 1.0, 0.3333, 0.2564], ["O", 0.1616, 0.0346, 0.8461], ["O", 0.6894, 0.2817, 0.9088], ["O", 0.3485, 0.6734, 0.6363], ["Hf", 0.2413, 0.7101, 0.7845], ["Hf", 0.5187, 0.5526, 0.8791], ["Hf", 0.0159, 0.8573, 0.9368], ["N", 0.2557, 0.0993, 0.7517], ["N", 0.6717, 0.7891, 0.7473], ["Hf", 0.7073, 0.226, 0.7242], ["O", 0.8903, 0.3567, 0.7462], ["N", 0.2116, 0.3017, 0.8221], ["O", 0.7649, 0.0892, 0.7448], ["Hf", 0.6022, 0.4149, 0.7748], ["Hf", 0.8748, 0.2866, 0.8918], ["N", 0.6685, 0.7562, 0.6892], ["N", 0.5514, 0.2265, 0.7488], ["O", 0.7689, 0.338, 0.6884], ["Hf", 0.4174, 0.0587, 0.7775], ["Mg", 0.0976, 0.847, 0.8271], ["N", 0.838, 0.6704, 0.9545], ["O", 0.5477, 0.0683, 0.806], ["O", 0.3843, 0.9392, 0.9035], ["O", 0.9296, 0.4879, 0.912], ["N", 0.2301, 0.5735, 0.6949], ["Hf", 0.9726, 0.141, 0.6567], ["O", 0.3071, 0.3295, 0.6979], ["O", 0.2021, 0.802, 0.8564], ["Hf", 0.8668, 0.0573, 0.9381], ["Hf", 0.8213, 0.792, 0.6573], ["Hf", 0.9283, 0.209, 0.7685], ["O", 0.4777, 0.4945, 0.6377], ["O", 0.8252, 0.16, 0.637], ["O", 0.3918, 0.898, 0.7516], ["Mg", 0.0293, 0.0972, 0.8317], ["N", 0.5549, 0.7288, 0.9035], ["O", 0.8058, 0.1655, 0.9621], ["Hf", 0.6527, 0.6978, 0.9378], ["Hf", 0.8302, 0.503, 0.6605], ["Hf", 0.1948, 0.6611, 0.6587], ["N", 0.1084, 0.6981, 0.7471], ["O", 0.6677, 0.3288, 0.9616], ["N", 0.7588, 0.2523, 0.8545], ["Hf", 0.2247, 0.2361, 0.7791], ["Mg", 0.1194, 0.8904, 0.7557], ["Hf", 0.3157, 0.8152, 0.9395], ["N", 0.0636, 0.5447, 0.7975], ["N", 0.312, 0.3663, 0.8821], ["N", 0.5646, 0.4296, 0.8496], ["O", 0.6449, 0.5314, 0.9091], ["Mg", 0.5511, 0.7576, 0.8285], ["N", 0.8753, 0.6724, 0.6856], ["N", 0.1624, 0.8354, 0.9589], ["O", 0.6847, 0.3387, 0.6364], ["Hf", 0.7265, 0.8975, 0.8815], ["Mg", 0.6747, 0.1734, 0.6582], ["O", 0.8671, 0.2376, 0.8052], ["O", 0.4154, 0.1481, 0.8679], ["Hf", 0.7022, 0.0757, 0.8296], ["N", 0.0047, 0.0815, 0.7848], ["N", 0.1551, 0.3073, 0.6404], ["O", 0.3236, 0.6248, 0.7486], ["O", 0.505, 0.0247, 0.6372], ["Mg", 0.4085, 0.7855, 0.8809], ["Hf", 0.2179, 0.4339, 0.8534], ["O", 0.224, 0.885, 0.7939], ["Hf", 0.923, 0.5334, 0.7643], ["Hf", 0.2462, 0.9758, 0.8823], ["Hf", 0.2715, 0.7478, 0.7221], ["Hf", 0.3302, 0.319, 0.6552], ["O", 0.2376, 0.6701, 0.9051], ["O", 0.3337, 0.6782, 0.9624], ["O", 0.6846, 0.7207, 0.854], ["O", 0.9026, 0.054, 0.6949], ["O", 0.1241, 0.3163, 0.7515], ["O", 0.8437, 0.8794, 0.9144], ["Hf", 0.9044, 0.4202, 0.8281], ["Hf", 0.7798, 0.6912, 0.7218], ["O", 0.5251, 0.54, 0.9612], ["Mg", 0.632, 0.1378, 0.9387], ["O", 0.1934, 0.8284, 0.6352], ["O", 0.9306, 0.8331, 0.7465], ["O", 0.6981, 0.8655, 0.9622], ["O", 0.005, 0.5281, 0.6397], ["Hf", 0.7592, 0.4725, 0.9315], ["N", 0.9708, 0.9785, 0.6389], ["N", 0.7416, 0.5186, 0.7438], ["O", 0.4812, 0.9878, 0.9604], ["O", 0.2661, 0.8351, 0.6854], ["O", 0.6133, 0.5979, 0.7964], ["O", 0.6347, 0.0551, 0.6964], ["O", 0.1793, 0.0637, 0.9141], ["O", 0.7083, 0.9125, 0.8051], ["Hf", 0.393, 0.2323, 0.7246], ["O", 0.7999, 0.6327, 0.6322], ["O", 0.5747, 0.9081, 0.856], ["O", 0.9996, 0.0092, 0.9615], ["N", 0.04, 0.4384, 0.8634], ["O", 0.6685, 0.8021, 0.6335], ["O", 0.4136, 0.705, 0.7983], ["Hf", 0.7139, 0.9376, 0.7115], ["O", 0.22, 0.3108, 0.9599], ["Hf", 0.7466, 0.5965, 0.8304], ["Hf", 0.1976, 0.2539, 0.9194], ["Hf", 0.2616, 0.4495, 0.724], ["Mg", 0.5118, 0.6766, 0.6562], ["O", 0.4134, 0.1431, 0.6901], ["Hf", 0.3643, 0.2592, 0.8421], ["Mg", 0.6101, 0.2839, 0.8716], ["O", 0.8612, 0.0511, 0.8537], ["O", 0.9074, 0.7885, 0.8102], ["O", 0.9065, 0.5916, 0.8508], ["O", 0.7302, 0.0557, 0.9081], ["O", 0.4034, 0.2332, 0.7996], ["O", 0.0543, 0.7946, 0.9002], ["Hf", 0.0711, 0.6304, 0.8825], ["Hf", 0.3408, 0.0087, 0.657], ["N", 0.7714, 0.4613, 0.8003], ["Hf", 0.5022, 0.6427, 0.7682], ["Hf", 0.8379, 0.8767, 0.7818], ["N", 0.4126, 0.4226, 0.7524], ["N", 0.318, 0.1538, 0.6358], ["O", 0.3927, 0.6167, 0.8539], ["N", 0.0079, 0.2209, 0.9126]]}, "definitions": "The barrier for holes is the channel's valence edge less the insulator's, and that for electrons is the insulator's conduction edge less the channel's. By our own rule, the glass's valence edge passes over one filled level for every 20 anions, which in oxides usually puts it 0.2 to 0.7 eV under the highest, and with nitrogen can put it further. Its conduction edge passes over up to as many empty levels that are spread over fewer than ten atoms.", "run_times": ["r²SCAN and HSE06 on the channel's crystal (4 atoms): 11 s on 16 vCPUs (Intel Xeon).", "melt, quench and vibrations of the glass with PET-MAD, 6 runs (103 atoms): 2,665 to 5,043 s each on 4 vCPUs (AMD EPYC).", "r²SCAN relaxation of the glass in the DFT code, 6 runs (103 atoms): 160 to 564 s each on 16 vCPUs (AMD EPYC, Intel Xeon).", "levels of the glass in the DFT code, once with HSE06 and twice with dielectric-dependent PBE0, 6 runs (103 atoms): 505 to 885 s each on 16 vCPUs (AMD EPYC, Intel Xeon).", "melt and quench of the insulator on the channel with PET-MAD, 10 runs (291 atoms): 1,194 to 2,089 s each on 16 vCPUs (AMD EPYC).", "r²SCAN relaxation of the stack in the DFT code, 10 runs (381 atoms): 440 to 851 s each on 16 vCPUs (AMD EPYC, Intel Xeon)."]}